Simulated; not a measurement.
{"formula": "YAuSnSe3", "space_group": "Pnma", "property": "electric field gradients and quadrupole couplings", "method": {"name": "r²SCAN+rVV10", "program": "dft", "known_error": "These runs use's own PAW data, which differ from the ground state's."}, "notes": ["The gradients are for atoms at rest. Vzz is the tensor's principal value of largest size. A coupling is the size of eQVzz/h, for the isotope's tabulated quadrupole moment Q (Stone, IAEA, INDC(NDS)-0833, 2021). A site's number counts its element's sites in the structure's order.", "Spin–orbit coupling is left out, which can move the gradients at and beside Au and Sn. In our tests it moved some heavy elements' by next to nothing, and Bi's in Bi₂Se₃ by over half."], "caution": "Some of these results are doubtful; see the notes after them.", "values": {"sites": {"Y": {"Vzz_1e21_V_per_m2": 4.77, "asymmetry": 0.01}, "Au": {"Vzz_1e21_V_per_m2": -41.9, "asymmetry": 0.05, "Vzz_axis": "towards a neighbouring Se", "isotope": "197Au", "quadrupole_coupling_size_MHz": 555, "highest_NQR_line_MHz": 278}, "Sn": {"Vzz_1e21_V_per_m2": 9.39, "asymmetry": 0.88}, "Se1": {"Vzz_1e21_V_per_m2": 26.4, "asymmetry": 0.14}, "Se2": {"Vzz_1e21_V_per_m2": -13.0, "asymmetry": 0.89}, "Se3": {"Vzz_1e21_V_per_m2": 14.3, "asymmetry": 0.04}}}, "structure": {"cell": {"a": 10.211, "b": 4.11, "c": 15.021}, "sites": [["Y", "4c", 0.1735, 0.25, 0.0326], ["Au", "4c", 0.1961, 0.25, 0.3473], ["Sn", "4c", 0.502, 0.25, 0.7951], ["Se", "4c", 0.144, 0.25, 0.5049], ["Se", "4c", 0.3099, 0.25, 0.2049], ["Se", "4c", 0.4915, 0.25, 0.6107]], "relaxed_in": "r²SCAN+rVV10", "starting_structure": "a calculated one from the Open Quantum Materials Database"}, "ground_state": {"method": "r²SCAN+rVV10", "program": "dft", "energy_above_hull_meV_per_atom": 43, "magnetic_order": "none"}, "notes_on_the_results": {"notes": ["Among the atoms of Au, Vzz lies along 2 different directions.", "By Löwdin's projections in the DFT code, Au's d orbitals hold 9.65 electrons, and dxy + dx²−y² − (dxz + dyz)/2 − dz² is +0.17, with z along the axis of Vzz. These counts move charge from anions to cations, so they compare only between sites with like neighbours, and to about 0.03 electron. A positive imbalance makes Vzz more positive, but uneven p orbitals, which aren't counted, often outweigh it.", "The gradient at Au is less sure than the known error says. Those of linear gold(I) were 11 to 38% too small, and those of square-planar gold(III) up to 1.9 mm/s off, most of all where the measured one is near zero.", "Where the asymmetry is near 1, Vzz's sign and axis say little.", "The remaining notes are on the crystal's structure and ground state.", "The crystal's relaxation moved far from the starting structure.", "In r²SCAN+rVV10, a gap as narrow as this crystal's is often half the real one, or less."]}, "run_times": {"this_property": ["r²SCAN+rVV10 single point with electric field gradients (24 atoms, 60 k-points): 86 s on 4 vCPUs (Intel Xeon).", "r²SCAN+rVV10 single point (24 atoms, 60 k-points): 33 s on 16 vCPUs (AMD EPYC).", "Together these used 15 vCPU-minutes."]}}